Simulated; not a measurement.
{"material": "amorphous Ge₁₇In₁₂Ag₅Te₆₆", "nominal_atomic_percent": {"Ag": 5.0, "Ge": 17.0, "In": 12.0, "Te": 66.0}, "how_its_cells_were_made": "The learned potential PET-MAD-S 1.6 cooled 6 melts of about 100 atoms (starting temperature 900 to 1000 K) at 6.7 to 8.1 K/ps, under 1 GPa and with its pressure corrected to DFT's, to 45% of their starting temperature, and then to 300 K in a few ps. VASP, in r²SCAN+rVV10 without spin, then relaxed each glass's atoms and volume at 0 K. The melts were cooled under a load, which was chosen to bring six trial glasses near their measured densities. So fast a quench leaves more disorder than a real glass has, and the composition may really crystallise or unmix.", "cell": "Number 5 of 6. One cell's values scatter about the glass's.", "atoms_in_the_cell": {"Ag": 5, "Ge": 17, "In": 11, "Te": 65}, "structure": {"method": "A learned potential's quench, last relaxed in r²SCAN+rVV10 by our DFT code.", "cubic_cell_side_angstrom": 14.765, "positions_angstrom": {"Ag": [[11.38, 13.03, 8.72], [12.92, 8.76, 3.45], [12.15, 1.06, 11.78], [12.53, 11.78, 0.15], [10.46, 6.4, 11.49]], "Ge": [[14.46, 14.32, 10.12], [13.6, 11.87, 6.45], [14.25, 14.14, 3.26], [1.02, 8.37, 1.97], [6.24, 9.27, 1.94], [11.12, 14.44, 3.89], [4.19, 6.98, 3.98], [2.66, 12.54, 11.15], [13.25, 4.49, 10.3], [5.35, 11.63, 8.37], [0.3, 3.35, 11.62], [8.0, 8.73, 9.85], [5.37, 0.73, 3.0], [9.43, 1.03, 1.04], [8.36, 12.02, 3.3], [8.22, 9.47, 3.53], [3.21, 0.18, 1.68]], "In": [[13.42, 7.1, 6.98], [3.45, 0.8, 10.85], [8.97, 12.61, 12.03], [3.95, 5.7, 0.31], [8.49, 8.75, 14.0], [1.25, 2.98, 8.17], [0.53, 10.38, 13.12], [8.24, 4.65, 8.04], [7.98, 1.08, 9.74], [4.91, 6.8, 8.5], [11.77, 3.88, 14.09]], "Te": [[11.11, 11.1, 6.59], [5.3, 12.39, 10.82], [1.35, 7.54, 6.22], [14.38, 4.86, 13.72], [7.37, 0.91, 5.18], [3.86, 9.65, 3.03], [6.46, 2.66, 1.6], [6.6, 7.76, 6.41], [2.83, 3.95, 11.38], [12.75, 8.79, 9.18], [13.17, 12.07, 10.81], [11.56, 13.4, 12.9], [7.95, 1.7, 12.51], [5.31, 13.85, 6.95], [4.76, 11.53, 5.02], [2.14, 6.21, 8.56], [3.6, 1.62, 5.21], [6.14, 10.17, 14.25], [1.97, 2.41, 1.02], [2.09, 5.94, 2.48], [7.23, 4.75, 5.35], [11.18, 7.84, 5.35], [3.47, 10.21, 7.28], [4.44, 2.93, 14.32], [13.93, 2.06, 2.77], [6.03, 12.89, 2.5], [1.25, 3.14, 5.14], [7.13, 14.04, 13.6], [13.38, 7.33, 1.13], [12.82, 9.28, 13.79], [5.79, 7.97, 10.96], [13.65, 5.24, 3.47], [0.13, 10.81, 8.66], [13.34, 6.91, 11.43], [2.55, 9.03, 14.6], [9.96, 9.09, 1.6], [2.03, 13.67, 3.62], [0.25, 0.82, 12.41], [12.82, 11.71, 2.86], [8.68, 13.18, 9.32], [9.57, 1.99, 3.63], [12.58, 0.84, 8.92], [3.39, 13.48, 14.24], [10.99, 5.23, 4.3], [4.5, 4.37, 5.48], [9.71, 2.3, 7.89], [5.46, 1.91, 8.68], [13.5, 14.46, 5.79], [9.95, 13.01, 1.45], [0.65, 12.86, 14.46], [9.68, 6.95, 8.86], [2.85, 6.77, 12.77], [13.11, 4.38, 7.69], [6.08, 4.43, 9.84], [7.54, 10.21, 7.63], [9.71, 5.1, 0.75], [12.22, 1.32, 0.55], [2.06, 9.88, 10.83], [1.79, 13.52, 8.69], [0.13, 10.56, 4.46], [6.12, 6.55, 1.97], [9.69, 9.84, 11.62], [8.31, 6.0, 13.27], [9.19, 13.31, 5.56], [10.99, 3.5, 11.38]]}}, "density": {"method": "The volume that VASP's r²SCAN+rVV10 gave after the learned potential's quench.", "known_error": "It was about 4% under the measured density in 32 chalcogenide glasses and films.", "g_per_cm3": 5.85}, "thermal_conductivity": {"method": "Calculated by the harmonic theory of Allen and Feldman, in r²SCAN+rVV10 without spin, by our plane-wave PAW DFT code. That relaxed the cell's atoms again at its volume, to 0.003 eV/Å, and found its force constants by perturbation theory, at 420 eV and Γ. They were interpolated to 4×4×4 wavevectors. The long-ranged forces of the Born charges are left out in this cell, and the levels there are smeared by 0.05 eV. A mode's diffusivity sums its couplings to the others by the heat flux, and we gave that sum's delta function a Gaussian's standard deviation of 0.29 meV, which is four spacings of the lower half of the modes. The modes have Bose–Einstein statistics, and the structure is frozen at every temperature. Anharmonicity, the long free paths of sound waves, any electrons' heat and a film's interfaces are left out.", "known_error": "It usually reads low, and it failed its check on changes. For about 35 chalcogenide glasses and films at room temperature, it gave a median of about 0.75 of the measured value, and 0.6 to 1.15 for eight in ten. Most bulk selenides read about 0.7, as did Ge₂Sb₂Te₅, the best-measured film, while one laboratory's films and two Te-rich glasses mostly read high. It followed the changes among bulk Ge–Ga–Se glasses, but among like tellurides it did worse than assuming none. Other temperatures are unchecked, and many such glasses soften or crystallise below 600 K.", "at_300_k_w_per_m_k": 0.135, "along_x_y_and_z_at_300_k_w_per_m_k": [0.125, 0.154, 0.126], "by_temperature_w_per_m_k": {"100 K": 0.127, "150 K": 0.132, "200 K": 0.134, "250 K": 0.135, "300 K": 0.135, "400 K": 0.135, "500 K": 0.136, "600 K": 0.136}, "notes_on_the_results": {"cautions": ["Its response to a field was very uneven, or off by over 10% by the program's estimate, so it was run again without the field."]}}, "run_times": ["r²SCAN+rVV10 relaxation, perturbation theory with a field and Allen–Feldman sums in our DFT code (98 atoms): 3,228 s on 16 vCPUs (AMD EPYC).", "r²SCAN+rVV10 relaxation, perturbation theory and Allen–Feldman sums in our DFT code (98 atoms): 3,540 s on 16 vCPUs (AMD EPYC)."]}